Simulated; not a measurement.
{"formula": "CoSe2", "space_group": "Pa-3", "property": "relaxed structure and ground state", "method": {"name": "revPBE", "program": "dft", "in_general": "The crystal is relaxed with density functional theory in a plane-wave PAW code, using revPBE, a GGA functional, with spin. DFT starts from a learned potential's guess (PET-MAD or PET-OMat) where that lies near the starting structure, and from the starting structure too where the guess goes far. A few collinear magnetic orders are tried wherever a moment survives, and the relaxation keeps the starting symmetry unless such an order lowers it. All this is at 0 K, for perfectly ordered crystals, without zero-point energy, spin–orbit coupling, a Hubbard U or long-range dispersion forces.", "caveats": ["The ground state's runs didn't search the filling of the open d or f shell, so a state of lower energy, perhaps with a gap, may have been missed."]}, "values": {"volume_Å3_per_atom": 17.08, "density_g_per_cm3": 7.03, "formation_energy_eV_per_atom": -0.181, "band_gap_eV": 0.0, "magnetic_order": "ferromagnetic", "net_spin_moment_μB_per_formula_unit": 0.94, "largest_atomic_spin_moment_μB": 0.9}, "structure": {"cell": {"a": 5.897}, "sites": [["Co", "4a", 0, 0, 0], ["Se", "8c", 0.376, 0.376, 0.376]], "relaxed_in": "revPBE", "starting_structure": "a measured one from the Crystallography Open Database", "before_relaxation": {"space_group": "Pa-3", "cell": {"a": 5.859}, "sites": [["Co", "4a", 0, 0, 0], ["Se", "8c", 0.3795, 0.3795, 0.3795]]}}, "measured": ["Measured at an unlisted temperature: a = 5.859 Å (Acta Chemica Scandinavica, 1969; COD 9012536). The relaxed volume is 2.0% larger. In the measured cell, the relaxed fractional coordinates put every atom within 0.04 Å of its measured place."], "notes_on_the_results": {"notes": ["Relaxed CoSe₂: space group Pa-3, 12 atoms in the primitive cell, 17.08 Å³ per atom, 7.03 g/cm³", "Neighbours: Co has 6 Se at 2.45 Å [CoSe₆ octahedron, angles 85 to 95°]. Se has 3 Co at 2.45 Å and 1 Se at 2.53 Å.", "Formation energy: −0.181 eV per atom, from ferromagnetic hcp Co (space group P6_3/mmc) and trigonal Se (space group P3_121).", "Magnetism: ferromagnetic, with a net moment of 0.94 μB per formula unit (μ₀M = 0.215 T). The moments within atomic spheres, whose radii are about 0.4 of each atom's shortest bond and so grow with it, are Co 0.90 μB.", "This is the lowest state found from 13 collinear starts. On the structure relaxed from parallel spins, rougher runs with fewer k-points give the states these energies in meV per Co, by the share of Co–Co pairs that are opposed: parallel, 0; 1/3 at 4.17 Å and 1/3 at 5.90 Å (0.7 μB on Co), +23; 1/4 at 4.17 Å and half at 5.90 Å (0.7 μB on Co), +24; half at 4.17 Å and 2/3 at 5.90 Å (0.5 μB on Co), +32. With each relaxed and with the full k-points, the best other state, which has no moments, lies 33 meV per Co higher. An order that turns over less often, as with two layers up and two down, or unevenly, as with one spin in four, lies closer to parallel spins, at +21 meV per Co with the full k-points, but isn't counted as the best other state. The list leaves out further states, from +35 up.", "Band gap (revPBE): none, so it is a metal. The density of states at the Fermi level, averaged over about 0.1 eV, is 0.36 per eV per atom. Its spin polarisation is 59%, in favour of the majority spin."]}, "run_times": {"this_calculation": ["revPBE single point, 10 runs: from 7 s (12 atoms, 54 k-points, spin-polarised) to 56 s (24 atoms, 64 k-points, spin-polarised, light settings) on 4 vCPUs, summing to 3.8 min.", "revPBE single point, 7 runs (spin-polarised): from 20 s (24 atoms, 5×5×5 k-mesh, light settings) to 96 s (24 atoms, 216 k-points) on 16 vCPUs, summing to 4.4 min.", "revPBE relaxation, 2 runs (spin-polarised, 5 steps): 7 s (12 atoms, 250 k-points) and 59 s (24 atoms, 100 k-points) on 16 vCPUs.", "revPBE relaxation (12 atoms, 250 k-points, 5 steps): 11 s on 4 vCPUs (AMD EPYC).", "revPBE single point, 2 runs (12 atoms, 250 k-points, spin-polarised, light settings): 30 s to 2.9 min each on 16 vCPUs.", "revPBE single point with band energies (12 atoms, 432 k-points, bands at 69 k-points, spin-polarised): 39 s on 16 vCPUs (AMD EPYC).", "Together these used 2.8 vCPU-hours."]}}